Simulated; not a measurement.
{"formula": "Sr2CrO4", "space_group": "Pnma", "property": "relaxed structure and formation energy", "method": {"name": "r²SCAN+U (U = 1 eV on Cr)", "program": "dft", "known_error": "On oxides and halides with a U in our tests, it missed measured formation enthalpies by 0.03 eV per atom and volumes by 1% on average. Its competing phases and elements may have used any of our builds. Put on one zero, their energies agreed within 0.13 meV per atom in nine of ten, but about one magnetic run in fifty ended in another state."}, "notes": ["A learned potential took the relaxation's first steps, and DFT finished it. No distortion of lower symmetry was looked for, except any that an order of spins or orbitals brings, so the crystal may be unstable against one.", "The hull is built from a list of measured and predicted phases of these elements, in the same method. Most of those were relaxed by a learned potential and then loosely by DFT, which in a few left the potential's cell as it was.", "The energies of the metals with a U, and of O₂, F₂ and Cl₂, each have a shift that is fitted to measured formation enthalpies.", "A label such as Sr1 counts that element's sites, in the structure's order.", "The formation energy is relative to fcc Sr (ferromagnetic in r²SCAN, unlike the real metal; the moments lower that metal by about 8 meV per Sr atom), Cr's fitted energy and O₂'s fitted energy.", "In our tests on oxides, the gap in r²SCAN with a U missed measured ones by 0.5 eV on average, and was about as often too wide as too narrow.", "r²SCAN+U can choose the wrong magnetic order, or give one to a crystal that really has none."], "caution": "Some of these results are doubtful; see the notes after them.", "values": {"formation_energy_eV_per_atom": -2.773, "energy_above_hull_meV_per_atom": 27, "band_gap_eV": 1.63, "gap_is_direct": true, "least_direct_gap_eV": 1.63, "density_g_per_cm3": 4.64, "volume_Å3_per_atom": 14.89, "magnetic_order": "ferromagnetic", "kind_of_order_is_decided_in_this_method": false, "net_moment_μB_per_formula_unit": 2.0, "dimensions_of_bonding": 3, "is_polar": false, "nearest_neighbours_Å": {"Cr–O": 1.74, "Sr–O": 2.37}, "neighbours": {"Sr1": "9 O (7 at 2.52 to 2.70 and 2 at 3.15 Å)", "Sr2": "8 O at 2.37 to 2.96 Å [2 more O at 3.44 Å]", "Cr": "4 O (1 at 1.74, 2 at 1.76 and 1 at 1.79 Å) [CrO₄ tetrahedron, angles 102 to 114°]", "O1": "1 Cr at 1.74 Å and 4 Sr (1 at 2.37, 1 at 2.70 and 2 at 3.15 Å)", "O2": "1 Cr at 1.79 Å and 5 Sr at 2.57 to 2.88 Å", "O3": "1 Cr at 1.76 Å and 4 Sr at 2.52 to 2.96 Å"}, "shortest_distances_of_other_pairs_Å": {"Sr–Cr": 3.11, "Sr–Sr": 3.66}, "lowest_mixture_of_other_formulas": [{"formula": "Sr9Cr5O18", "space_group": "Cmc2_1", "share_of_atoms": 0.653, "formation_energy_eV_per_atom": -2.804, "structure_is_from": "the Materials Project"}, {"formula": "Sr3Cr2O8", "space_group": "C2", "share_of_atoms": 0.265, "formation_energy_eV_per_atom": -2.668, "structure_is_from": "the Materials Project"}, {"formula": "SrO", "space_group": "Fm-3m", "share_of_atoms": 0.082, "formation_energy_eV_per_atom": -3.05, "structure_is_from": "the Materials Project"}], "energy_above_that_mixture_meV_per_atom": 14}, "measured": ["Measured on Sr2CrO4 (I4/mmm): band gap 0.3 eV (film, in-plane optical conductivity).", "Measured on Sr2CrO4 (Pna21): volume 14.80 Å³/atom (diffraction)."], "structure": {"cell": {"a": 7.212, "b": 5.728, "c": 10.095}, "sites": [["Sr", "4c", 0.0032, 0.25, 0.1977], ["Sr", "4c", 0.3578, 0.25, 0.9385], ["Cr", "4c", 0.2885, 0.25, 0.5788], ["O", "4c", 0.029, 0.25, 0.9306], ["O", "4c", 0.1799, 0.25, 0.4189], ["O", "8d", 0.1932, 0.501, 0.6525]], "relaxed_in": "r²SCAN+U (U = 1 eV on Cr)", "before_relaxation": {"source": "a guess, made by putting other elements into another crystal's structure, and relaxing or resizing it with learned potentials", "space_group": "Pnma", "cell": {"a": 7.2, "b": 5.729, "c": 10.142}, "sites": [["Sr", "4c", 0.001, 0.25, 0.1969], ["Sr", "4c", 0.3574, 0.25, 0.9391], ["Cr", "4c", 0.288, 0.25, 0.5804], ["O", "4c", 0.0289, 0.25, 0.9328], ["O", "4c", 0.1764, 0.25, 0.4214], ["O", "8d", 0.1949, 0.5015, 0.6553]]}}, "notes_on_the_results": {"notes": ["Another state ties with parallel spins, which are shown by convention.", "The lowest orders that were compared lie within 1 meV per magnetic atom of each other, so in this method the crystal would order only below about 10 K, if at all, unless other pairs of spins couple more strongly.", "Through its 9 O, Sr1 shares faces with 4 Sr, edges with 6 Sr and 3 Cr, and corners with 5 Sr and 3 Cr. Through its 8 O, Sr2 shares faces with 4 Sr and 1 Cr, edges with 4 Sr and 2 Cr, and corners with 5 Sr and 1 Cr. Through its 4 O, Cr shares a face with 1 Sr, edges with 5 Sr, and corners with 4 Sr.", "The crystal lies 27 meV per atom above another structure of this formula, a measured one (COD 1539958) in space group Pna2_1. That structure has a formation energy of −2.801 eV per atom and 14.7 Å³ per atom, and is listed with 56 atoms in its primitive cell. On its own mesh of k-points, that structure's gap is 2.0 eV in r²SCAN+U (a full calculation may find another magnetic order, and a gap that differs by about 1 eV).", "The relaxed crystal is itself among the listed phases, one built by analogy with a form of Ba₂CrO₄.", "The magnetic order is undecided, since the lowest states are too close to rank with confidence.", "The gap depends on the order: in r²SCAN+U and on the same k-points, another state, with opposed spins and no net moment, has a gap that is 0.19 eV wider.", "Occupations of the d shells' natural orbitals, out of 1 for each spin, with U = 1 eV on Cr: Cr, majority 0.97 × 2, 0.38, 0.37, 0.35 and minority 0.31 × 2, 0.30, 0.20 × 2.", "The electrons with a U may settle in several states, and this is the lowest that a search found in this cell.", "The band gap is direct, at Γ. Both edges of the gap belong to the majority spin."]}, "run_times": {"relaxation_and_ground_state": ["The learned potential PET-OMat, first guess at the structure, which DFT may not use (28 atoms): 10 s on 4 vCPUs (AMD EPYC).", "r²SCAN+U single point, 12 runs (28 atoms): from 9 s (18 k-points, light settings) to 35 s (18 k-points, spin-polarised, light settings) on 4 vCPUs (AMD EPYC), summing to 3.7 min.", "r²SCAN+U single point, 9 runs (spin-polarised): from 9 s (56 atoms, 8 k-points, light settings) to 84 s (28 atoms, 126 k-points) on 16 vCPUs, summing to 4.2 min.", "r²SCAN+U search for the lowest filling of the orbitals, 2 runs (28 atoms, 8 k-points, spin-polarised, light settings): 17 to 36 s each on 4 vCPUs (AMD EPYC).", "r²SCAN+U relaxation (28 atoms, 24 k-points, spin-polarised, 5 steps): 22 s on 16 vCPUs (Intel Xeon).", "r²SCAN+U single point with band energies, 2 runs (28 atoms, 126 k-points, spin-polarised): 14 s (bands at 4 k-points) and 32 s (bands at 57 k-points) on 16 vCPUs (AMD EPYC).", "Together these used 1.7 vCPU-hours."]}}